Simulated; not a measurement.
{"formula": "Ag3Pd3GaO8", "space_group": "C2/m", "property": "electric field gradients and quadrupole couplings", "method": {"name": "r²SCAN", "program": "dft", "known_error": "In our tests on 74 crystals, none a known magnet or with a U, 83 quadrupole couplings lay typically 10% from the measured ones, but small ones can be far off, and in four salts with nearly degenerate d orbitals Fe's Mössbauer splittings were mostly 1.6 to 3 times too large."}, "notes": ["The gradients are for atoms at rest. Vzz is the tensor's principal value of largest size. A coupling is the size of eQVzz/h, for the isotope's tabulated quadrupole moment Q (Stone, IAEA, INDC(NDS)-0833, 2021). A site's number counts its element's sites in the structure's order.", "The remaining notes are on the crystal's structure and ground state.", "Without a U, r²SCAN can turn an insulating oxide or halide with moments into a metal.", "r²SCAN can give a metal moments that are too large, or that the real one lacks, and can choose the wrong order."], "caution": "Some of these results are doubtful; see the notes after them.", "structure": {"cell": {"a": 10.784, "b": 6.118, "c": 7.216, "beta": 119.88}, "sites": [["Ag", "2a", 0, 0, 0], ["Ag", "4e", 0.25, 0.25, 0], ["Pd", "2c", 0, 0, 0.5], ["Pd", "4f", 0.25, 0.25, 0.5], ["Ga", "2d", 0, 0.5, 0.5], ["O", "4i", 0.0992, 0, 0.3298], ["O", "4i", 0.3857, 0, 0.6435], ["O", "8j", 0.1296, 0.2486, 0.6682]], "relaxed_in": "r²SCAN", "starting_structure": "a calculated one from the Alexandria database"}, "values": {"sites": {"Ag1": {"Vzz_1e21_V_per_m2": -17.5, "asymmetry": 0.18}, "Ag2": {"Vzz_1e21_V_per_m2": -18.8, "asymmetry": 0.23}, "Pd1": {"Vzz_1e21_V_per_m2": null}, "Pd2": {"Vzz_1e21_V_per_m2": null}, "Ga": {"Vzz_1e21_V_per_m2": 6.51, "asymmetry": 0.88, "Vzz_axis": "at 79° to its shortest bond (to O)", "isotope": "69Ga", "quadrupole_coupling_size_MHz": 26.9, "highest_NQR_line_MHz": 15.1}, "O1": {"Vzz_1e21_V_per_m2": -5.86, "asymmetry": 0.88, "isotope": "17O", "quadrupole_coupling_size_MHz": 3.63, "highest_NQR_line_MHz": 0.978}, "O2": {"Vzz_1e21_V_per_m2": -8.72, "asymmetry": 0.25, "isotope": "17O", "quadrupole_coupling_size_MHz": 5.4, "highest_NQR_line_MHz": 1.6}, "O3": {"Vzz_1e21_V_per_m2": 7.21, "asymmetry": 0.39, "isotope": "17O", "quadrupole_coupling_size_MHz": 4.46, "highest_NQR_line_MHz": 1.3}}}, "ground_state": {"method": "r²SCAN", "program": "dft", "energy_above_hull_meV_per_atom": 82, "magnetic_order": "antiferromagnetic"}, "notes_on_the_results": {"notes": ["In 10²¹ V/m², Vzz comes out as +1.68 (asymmetry 0.89) at Pd1 and −5.43 (asymmetry 0.39) at Pd2. That isn't given as a value, since it's what is left of large parts that cancel, on which our codes have disagreed.", "By Löwdin's projections, Ga's p orbital along the axis of Vzz holds 0.42 electrons, and the two across it 0.45 each on average. These counts move charge from anions to cations, so they compare only between sites with like neighbours, and to about 0.03 electron. In our tests an imbalance of under 0.2 electron followed the gradient poorly.", "At Ag1, Ag2, O1, O2 and O3, a coarser mesh of k-points may change the gradient by up to a quarter, or by 0.04 × 10²¹ V/m² where it is small.", "The gradients are those of the magnetic state, whose order, uneven filling of the orbitals or slight distortion can give a site a gradient or an asymmetry that the structure's symmetry forbids. Where it makes a site's atoms differ, the largest is given. Vzz runs from −18.8 to −17.2 at Ag2, from −5.43 to −5.25 at Pd2 and from +6.02 to +7.21 at O3. An NQR line leaves out the hyperfine field of that order, which would split it.", "Where the asymmetry is near 1, Vzz's sign and axis say little.", "The remaining notes are on the crystal's structure and ground state.", "In its magnetic order, a distortion strains the crystal by up to 1.0% and shifts atoms by up to 0.09 Å, which is averaged out in the structure that is given."]}, "run_times": {"this_property": ["r²SCAN single point with electric field gradients, 2 runs (30 atoms, spin-polarised): 5.2 min (144 k-points) and 13 min (280 k-points) on 16 vCPUs.", "r²SCAN single point (30 atoms, 224 k-points, spin-polarised): 7.0 min on 16 vCPUs (AMD EPYC).", "Together these used 6.6 vCPU-hours."]}}